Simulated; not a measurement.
{"formula": "K2PtH4", "space_group": "P4_2/mnm", "property": "lattice thermal conductivity", "of": {"temperature_K": 300}, "method": {"name": "the phonons' Boltzmann equation with three-phonon, four-phonon and isotope scattering, and wave-like tunnelling between branches, on forces from r²SCAN", "program": "The DFT code, phono3py 4.13 and FourPhonon 1.3, with our own scripts for the force constants", "known_error": "In our tests near 300 K, some in PBEsol, crystals that were too anharmonic for this method or had imaginary modes came out at 0.3 to 4 times the measured value."}, "notes": ["The crystal is taken as perfectly ordered, and any mixing of its elements on one kind of site, as in a solid solution, would usually lower the conductivity, and greatly if their masses differ widely.", "Wavevectors q are in the reciprocal axes of the conventional cell.", "The values leave out spin–orbit coupling.", "The remaining notes are on the crystal's structure and ground state.", "The gap in r²SCAN is typically 20 to 30% too narrow, by our tests.", "With spin–orbit coupling a gap in r²SCAN is usually too narrow, so it needn't be nearer the real one than the gap without."], "caution": "Some of these results are doubtful; see the notes after them.", "structure": {"cell": {"a": 5.583, "c": 8.107}, "sites": [["K", "4d", 0, 0.5, 0.25], ["Pt", "2a", 0, 0, 0], ["H", "4e", 0, 0, 0.2032], ["H", "4f", 0.2088, 0.2088, 0]], "relaxed_in": "r²SCAN", "starting_structure": "a calculated one from the Materials Project"}, "values": {"conductivity_W_per_m_K": null}, "ground_state": {"method": "r²SCAN", "program": "dft", "energy_above_hull_meV_per_atom": 0, "magnetic_order": "none"}, "notes_on_the_results": {"notes": ["The conductivity isn't settled, since the calculation gives its phonons a mean width of 11.9% of their frequencies, which is too wide for the method, whose limit is 8%. That width may be the method's error, since the crystal has stiff bonds, with phonons up to 2082 cm⁻¹, and where such bonds swing, as in a molecular ion, this method can overstate four-phonon scattering. Without four-phonon scattering, whose calculated rates are unsure once they are so high, the mean width would be 2.0%. The fitted force constants give no imaginary phonon.", "The solution itself came to 2.74 W/(m K), as a mean over directions. That and the figures below may be far off, and count as no values. In our tests, crystals that were too anharmonic mostly came out at 0.4 to 0.9 times their measured conductivities, but CuI at 4 times. The force constants were fitted to the forces in 72 randomly displaced supercells, with Born charges found by perturbation theory with r²SCAN.", "The conductivity is the same in every direction, to within 0.1%.", "The heat capacity is 1.36 MJ/(m³ K). In displacements as large as classical thermal motion's, the cubic forces are 21% of the harmonic ones. The strongest bonds set that figure, which says little of a loosely held atom. Over all the modes, most of which carry little heat, the phonons' widths are on average 11.9% of their frequencies, and would be 2.0% without four-phonon scattering. Four-phonon collisions make 12% of the scattering of those that carry the heat.", "Half of the heat is carried by phonons below 36 cm⁻¹, and nine tenths below 99, in a spectrum that reaches 2082 and whose widest gap runs from 886 to 1658. Half is carried by free paths of over 18 nm, in modes that hold 2.3% of the heat capacity. Half is carried by phonons that are faster than 1.5 km/s, and half by those that live longer than 13 ps. These medians follow whichever modes still carry the heat, so more scattering can raise them.", "By frequency, in steps of 20 cm⁻¹ from zero, the shares of the heat are 25, 31, 25, 6, 3 and 6%, with 4% above 120. By branch, counted from the lowest at each wavevector, the first 6 carry 21, 23, 25, 8, 8 and 2%, and the other 36 together 13%.", "These are the 8 modes with the largest shares of the heat on this mesh of 567 wavevectors, each with its number of equivalent wavevectors, its frequency, speed and lifetime, and their joint share: branch 2 at q = (1/9, 0, 0), ×4, 11 cm⁻¹, 1.6 km/s, 250 ps, 6.6%; branch 1 at q = (1/9, 0, 1/7), ×8, 14 cm⁻¹, 1.5 km/s, 110 ps, 4.0%; branch 3 at q = (0, 0, 1/7), ×2, 16 cm⁻¹, 2.7 km/s, 130 ps, 4.0%; branch 3 at q = (1/9, 0, 0), ×4, 19 cm⁻¹, 2.8 km/s, 37 ps, 2.9%; branch 3 at q = (1/9, 1/9, 0), ×4, 27 cm⁻¹, 2.8 km/s, 40 ps, 2.5%; branch 3 at q = (1/9, 1/9, 1/7), ×8, 31 cm⁻¹, 2.6 km/s, 22 ps, 2.2%; branch 2 at q = (1/9, 0, 1/7), ×8, 14 cm⁻¹, 1.5 km/s, 54 ps, 2.0%; branch 1 at q = (1/9, 1/9, 1/7), ×8, 17 cm⁻¹, 1.5 km/s, 53 ps, 1.8%. The modes nearest Γ also stand for the longer waves that the mesh misses, so their shares, and those of the lowest frequencies, depend on the mesh.", "It would be 15% higher without four-phonon scattering, 1% higher with one isotope of each element, and 2% lower by relaxation times, which treat every collision as resisting the flow. Tunnelling between modes gives 16% of it, or 0.45 W/(m K), which is left out of the shares of the heat above. Our own correction for the longest sound waves, which phono3py's mesh samples poorly, gives 10% of the conductivity. In grains of 100 nm, whose walls scatter every phonon, it is 2.07 W/(m K), or 76% as much. That includes 0.45 W/(m K) of tunnelling, which was calculated again with the walls' scattering added to the modes' widths. Of the heat in those grains, tunnelling aside, half is carried below 43 cm⁻¹ and nine tenths below 108, and the lowest three branches carry 59%. With tunnelling, the conductivity within such a grain is 2.05 W/(m K) along a, 2.05 along b and 2.10 along c. Tunnelling isn't calculated again for the mean values without four-phonon scattering and with one isotope of each element, but is held at 0.45 W/(m K).", "By the fitted force constants, the lowest optical mode at Γ is 56 cm⁻¹, moving the atoms mostly perpendicular to c, with 90% of its kinetic energy on Pt; and the lowest mode of the waves that double the cell, at Z, is 30 cm⁻¹, moving the atoms mostly perpendicular to c, with 67% of its kinetic energy on Pt and 31% on K. Under 40 cm⁻¹ the fit can be off by tens of cm⁻¹, and can hide a weak instability. A mode can be low because its atoms are heavy, so these shares needn't show which atom is held most loosely.", "At 300 K its phonons are strongly damped. Heat then also shifts their frequencies, which is left out, and can change the value by a third or more. The widths and the four-phonon share may be too high, and the conductivity too low, since the crystal has stiff bonds, with phonons up to 2082 cm⁻¹, and where such bonds swing, as in a molecular ion, this method can overstate four-phonon scattering. Hydrogen's zero-point motion is large, and its effect on the force constants is left out. In our test, r²SCAN gave LiH 1.5 times its measured conductivity, and NaH 3 times a pressed pellet's.", "A separate calculation of its harmonic spectrum, by frozen waves, found no imaginary mode at its own wavevectors."]}, "run_times": {"this_property": ["Drawing of randomly displaced supercells: 2 s on 4 vCPUs (Intel Xeon).", "r²SCAN single point, 64 runs: from 7 s (56 atoms, 2×2×2 k-mesh) to 15 s (70 atoms, 2×2×2 k-mesh) on 16 vCPUs (AMD EPYC), summing to 11 min.", "r²SCAN single point, 12 runs (42 atoms): from 12 s (6 k-points) to 20 s (2×2×2 k-mesh) on 4 vCPUs (AMD EPYC), summing to 3.3 min.", "r²SCAN DFPT permittivity and Born charges with their ground state (14 atoms, 36 k-points, further k-points of its own for the field's response): 9 s on 16 vCPUs (AMD EPYC).", "phono3py and FourPhonon, phonon Boltzmann transport with three-phonon scattering and randomly sampled four-phonon processes, after a fit of force constants to given forces (14 atoms, 567 three-phonon q-points): 3.1 min on 16 vCPUs (AMD EPYC).", "Together these used 4.1 vCPU-hours."]}}